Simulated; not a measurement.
{"formula": "Bi2Pt2O7", "space_group": "Fd-3m", "property": "orbital make-up of the electronic states", "method": {"name": "r²SCAN, with Löwdin's projections of the states", "program": "our DFT code", "known_error": "In our tests on 61 crystals, our DFT code and VASP agreed within 0.05 eV on a centre and 1 point on a share nine times in ten, but another choice of orbitals often changes a share by 10 to 60% of itself, and typically moves a centre by 0.1 eV, or by 0.3 for an early metal's d and 0.7 for a metal's p."}, "notes": ["Our DFT code projects the states on free atoms' orbitals, made orthogonal by Löwdin's method, and our own script averages over energy, so counts and shares are approximate.", "A shell's centre is the mean energy of the middle 80% of its filled states, over all its element's atoms, and its marks are the means around their 10% and 90% points. Its count includes its share of the bonds, so a formally empty shell has one too.", "What a shell has below the lowest energy that is counted, as in the 2s bands of N, O and F, is left out, so its count can be short.", "Energies are from the valence-band top, and states are counted down to −12 eV, or −17 for Bi 6s. A shell may have gaps between its marks, so its centre is a mean and needn't be a level. Weight in a distant band can pull a mark far out, and the centre too.", "The shares of the highest filled and the lowest empty state are means over any states that are degenerate with them. Those within 0.3 eV can differ, since a flatter band nearby can outweigh that state.", "The rest of the states lies in shells that aren't named, such as most elements' outer s, or in no orbital, as between the atoms. Most metals' empty p shells aren't projected on, so their neighbours' counts and shares take in part of that weight.", "These states are calculated without spin–orbit coupling, which would split Bi 6p and Pt 5d, and could mix or swap the make-up of the band edges.", "The remaining notes are on the crystal's structure and ground state.", "The ground state's two gaps alone don't show whether spin–orbit coupling has inverted the bands.", "With spin–orbit coupling a gap in r²SCAN is usually too narrow, unless the bands are inverted, so it needn't be nearer the real one than the gap without."], "caution": "The crystal's structure or ground state is in some doubt; see the notes after the results.", "values": {"filled_shells": {"Bi 6s": {"electrons_per_atom": 1.8, "centre_eV": -9.15, "lower_mark_eV": -11.1, "upper_mark_eV": -1.4}, "Bi 6p": {"electrons_per_atom": 1.3, "centre_eV": -4.85, "lower_mark_eV": -7.2, "upper_mark_eV": -1.9}, "Pt 5d": {"electrons_per_atom": 7.6, "centre_eV": -4.37, "lower_mark_eV": -7.6, "upper_mark_eV": -1.4}, "O 2p": {"electrons_per_atom": 4.9, "centre_eV": -4.38, "lower_mark_eV": -7.6, "upper_mark_eV": -1.6}}, "shares_within_0.3_eV_of_the_valence_band_top_percent": {"O 2p": 53, "Pt 5d": 33, "Bi 6s": 7, "Bi 6p": 2, "the rest": 4}, "shares_within_0.3_eV_of_the_conduction_band_bottom_percent": {"Pt 5d": 49, "O 2p": 34, "Bi 6p": 5, "the rest": 12}, "shares_of_the_highest_filled_state_percent": {"O 2p": 54, "Pt 5d": 34, "Bi 6s": 7, "the rest": 4}, "shares_of_the_lowest_empty_state_percent": {"Pt 5d": 45, "O 2p": 28, "Bi 6p": 12, "the rest": 15}}, "structure": {"origin_choice": 2, "cell": {"a": 10.423}, "sites": [["Bi", "16c", 0, 0, 0], ["Pt", "16d", 0.5, 0.5, 0.5], ["O", "8a", 0.125, 0.125, 0.125], ["O", "48f", 0.4183, 0.125, 0.125]], "relaxed_in": "r²SCAN", "starting_structure": "a calculated one from the Materials Project"}, "ground_state": {"method": "r²SCAN", "program": "our DFT code", "energy_above_hull_meV_per_atom": 11, "magnetic_order": "none"}, "notes_on_the_results": {"notes": ["The remaining notes are on the crystal's structure and ground state.", "In our tests on compounds of Rh, Ir, Pd, Pt or Au with oxygen or a halogen, so narrow a gap in r²SCAN was typically 45 to 65% narrower than HSE06's, which may itself be too wide."]}, "run_times": {"this_property": ["Our DFT code, r²SCAN single point with density of states (22 atoms, 4×4×4 k-mesh, 9×9×9 k-mesh for the density of states): 9 s on 16 vCPUs (AMD EPYC)."]}}